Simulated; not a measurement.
{"series": "Rh on B's site in different crystals", "what_changes": "the host, in order of its band gap", "about": "These values are gathered from the members' own records, and the series may have further members that aren't given here. A pair of members is compared in the methods that have both. The methods disagree on it if two put it in opposite orders, each by more than any stated margin, and it's otherwise too close to tell if one is within that margin. Signs are counted likewise. A percentage is null where the mean size is within the margin. Agreement between methods doesn't show that they're right.", "quantities": [{"quantity": "the donor level, at which it stops being positive, in eV below the conduction-band bottom", "methods_and_checks": ["Each member is one guest atom in a supercell at one k-point, corrected for the cell's size, and usually by a larger cell in r²SCAN, which in narrow gaps has four. With VASP its structures were searched for in PBEsol and relaxed in r²SCAN, with rVV10 where that is named. The hybrids HSE06 and DD-RSH-CAM, in our DFT code, start mainly from those and from each other's, and r²SCAN's levels are set against HSE06's band edges, so the three aren't independent. Spin–orbit coupling is left out. Where an element has several sites, members may be on different ones. A value that isn't settled is left out, and the members' own records have further doubts. On 104 measured levels r²SCAN was 14% of the gap off on average, which passed our mark. It missed on 3d metals on a site and in Ge. On 105 measured levels HSE06 was 13% of the gap off on average, which passed our mark. It missed on 3d metals on a site, on interstitials and in Ge. On 98 measured levels DD-RSH-CAM was 16% of the gap off on average, which passed our mark. It missed on 3d metals on a site, on interstitials, in Ge, on single acceptors, on interstitial hydrogen and on 3d metals. The tests of the method as it's run here weren't blind: the calculation, and our rules for which values count, were refined after results on those cases had been seen, though nothing was fitted to them. In earlier blind tests against measurement, all three passed our mark on hydrogen and missed it on single donors, and r²SCAN passed it on 3d metals and missed it on single acceptors. A level in the gap is never negative, so the tally of signs says nothing here."], "members": [{"member": "BAs (F-43m)", "note": "It rests on a trapped carrier's orbital in r²SCAN.", "r²SCAN": 1.07, "HSE06": 1.22, "DD-RSH-CAM": 1.16}, {"member": "BP (F-43m)", "r²SCAN": 0.98, "HSE06": 1.15, "DD-RSH-CAM": 1.1}, {"member": "BN (P6_3/mmc)", "r²SCAN+rVV10": 4.12, "HSE06": 4.25, "DD-RSH-CAM": 4.9}, {"member": "BN (F-43m)", "r²SCAN": 3.17, "HSE06": 3.46, "DD-RSH-CAM": 3.83}], "agreement": {"margin": 0.05, "all methods": {"on_each_member's_sign": {"agree": 4, "disagree": 0}, "on_each_pair's_order": {"agree": 6, "disagree": 0}}, "DD-RSH-CAM against HSE06": {"on_each_member's_sign": {"agree": 4, "disagree": 0}, "on_each_pair's_order": {"agree": 6, "disagree": 0}, "mean_difference": 0.228, "mean_absolute_difference_as_percent_of_the_mean_size": 11.2, "mean_absolute_difference_in_changes_between_members_as_percent_of_their_mean_size": 22.1}, "r²SCAN against HSE06": {"on_each_member's_sign": {"agree": 3, "disagree": 0}, "on_each_pair's_order": {"agree": 3, "disagree": 0}, "mean_difference": -0.203, "mean_absolute_difference_as_percent_of_the_mean_size": 10.5, "mean_absolute_difference_in_changes_between_members_as_percent_of_their_mean_size": 6.1}}}, {"quantity": "the acceptor level, at which it turns negative, in eV above the valence-band top", "methods_and_checks": ["Each member is one guest atom in a supercell at one k-point, corrected for the cell's size, and usually by a larger cell in r²SCAN, which in narrow gaps has four. With VASP its structures were searched for in PBEsol and relaxed in r²SCAN, with rVV10 where that is named. The hybrids HSE06 and DD-RSH-CAM, in our DFT code, start mainly from those and from each other's, and r²SCAN's levels are set against HSE06's band edges, so the three aren't independent. Spin–orbit coupling is left out. Where an element has several sites, members may be on different ones. A value that isn't settled is left out, and the members' own records have further doubts. On 104 measured levels r²SCAN was 14% of the gap off on average, which passed our mark. It missed on 3d metals on a site and in Ge. On 105 measured levels HSE06 was 13% of the gap off on average, which passed our mark. It missed on 3d metals on a site, on interstitials and in Ge. On 98 measured levels DD-RSH-CAM was 16% of the gap off on average, which passed our mark. It missed on 3d metals on a site, on interstitials, in Ge, on single acceptors, on interstitial hydrogen and on 3d metals. The tests of the method as it's run here weren't blind: the calculation, and our rules for which values count, were refined after results on those cases had been seen, though nothing was fitted to them. In earlier blind tests against measurement, all three passed our mark on hydrogen and missed it on single donors, and r²SCAN passed it on 3d metals and missed it on single acceptors. A level in the gap is never negative, so the tally of signs says nothing here."], "members": [{"member": "BAs (F-43m)", "r²SCAN": 1.52, "HSE06": 1.47, "DD-RSH-CAM": 1.48}, {"member": "BP (F-43m)", "r²SCAN": 1.86, "HSE06": 1.78, "DD-RSH-CAM": 1.8}, {"member": "BN (P6_3/mmc)", "r²SCAN+rVV10": 3.77, "HSE06": 3.75, "DD-RSH-CAM": 4.45}, {"member": "BN (F-43m)", "r²SCAN": 3.59, "HSE06": 3.34, "DD-RSH-CAM": 3.66}], "agreement": {"margin": 0.05, "all methods": {"on_each_member's_sign": {"agree": 4, "disagree": 0}, "on_each_pair's_order": {"agree": 6, "disagree": 0}}, "DD-RSH-CAM against HSE06": {"on_each_member's_sign": {"agree": 4, "disagree": 0}, "on_each_pair's_order": {"agree": 6, "disagree": 0}, "mean_difference": 0.263, "mean_absolute_difference_as_percent_of_the_mean_size": 10.2, "mean_absolute_difference_in_changes_between_members_as_percent_of_their_mean_size": 28.2}, "r²SCAN against HSE06": {"on_each_member's_sign": {"agree": 3, "disagree": 0}, "on_each_pair's_order": {"agree": 3, "disagree": 0}, "mean_difference": 0.127, "mean_absolute_difference_as_percent_of_the_mean_size": 5.8, "mean_absolute_difference_in_changes_between_members_as_percent_of_their_mean_size": 10.7}}}, {"quantity": "formation energy from the elements at 0 K, with the Fermi level in mid-gap, in eV", "methods_and_checks": ["The guest comes from its element at 0 K, and any atom that it replaces returns to its own, so no compound limits their chemical potentials. The Fermi level is in the middle of HSE06's gap, and each method has its own lowest charge there. The elements have r²SCAN's structures and magnetic orders in each method, but for weak moments and moves worth under 0.05 eV, and any change that r²SCAN found in a larger supercell is added in each. Unless it's noted otherwise, the r²SCAN and rev-vdW-DF2 values are VASP's, shifted by our DFT code's difference from it on single points in r²SCAN. The HSE06 value comes from the same code and supercells as its levels, with no dispersion forces. The rev-vdW-DF2 value comes from single points in VASP on r²SCAN's structures and spins, at each charge within 0.5 eV of the lowest in r²SCAN. HSE06's and rev-vdW-DF2's formation energies haven't been checked against measurements."], "members": [{"member": "BAs (F-43m)", "note": "HSE06's value rests on elemental Rh, and a hybrid is poorly suited to a metal with partly filled d bands.", "r²SCAN": 2.43, "HSE06": 2.11, "rev-vdW-DF2": 2.55}, {"member": "BP (F-43m)", "note": "The charge in mid-gap is +1 in r²SCAN, 0 in HSE06, 0 in rev-vdW-DF2. HSE06's value rests on elemental Rh, and a hybrid is poorly suited to a metal with partly filled d bands.", "r²SCAN": 2.97, "HSE06": 2.68, "rev-vdW-DF2": 3.07}, {"member": "BN (P6_3/mmc)", "note": "HSE06's value rests on elemental Rh, and a hybrid is poorly suited to a metal with partly filled d bands.", "r²SCAN+rVV10": 7.52, "HSE06": 7.28, "rev-vdW-DF2": 7.44}, {"member": "BN (F-43m)", "note": "HSE06's value rests on elemental Rh, and a hybrid is poorly suited to a metal with partly filled d bands. The shift of VASP's values is 0.20 eV downwards.", "r²SCAN": 11.39, "HSE06": 10.93, "rev-vdW-DF2": 11.37}], "agreement": {"margin": 0.1, "all methods": {"on_each_member's_sign": {"agree": 4, "disagree": 0}, "on_each_pair's_order": {"agree": 6, "disagree": 0}}, "rev-vdW-DF2 against HSE06": {"on_each_member's_sign": {"agree": 4, "disagree": 0}, "on_each_pair's_order": {"agree": 6, "disagree": 0}, "mean_difference": 0.357, "mean_absolute_difference_as_percent_of_the_mean_size": 6.2, "mean_absolute_difference_in_changes_between_members_as_percent_of_their_mean_size": 2.9}, "r²SCAN against HSE06": {"on_each_member's_sign": {"agree": 3, "disagree": 0}, "on_each_pair's_order": {"agree": 3, "disagree": 0}, "mean_difference": 0.357, "mean_absolute_difference_as_percent_of_the_mean_size": 6.8, "mean_absolute_difference_in_changes_between_members_as_percent_of_their_mean_size": 1.9}}}]}